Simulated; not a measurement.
{"material": "amorphous Ti₀.₆Sr₀.₄O₁.₆ on Si", "family": "amorphous insulators on silicon, germanium and other cubic channels", "design": {"channel": "Si", "host": "Ti", "guest": "Sr", "share": 0.4, "nitrogen": 0}, "what": "one cell of amorphous Ti₀.₆Sr₀.₄O₁.₆", "formula": "Sr16Ti24O64", "method": "Quenched from the melt with the learned potential PET-MAD, which also gave the vibrations, and relaxed with its cell in r²SCAN (our DFT code). The gap with vibrations is from one snapshot, so its difference from the gap at rest is noisy. A gap is at Γ. It passes over one filled level for every 20 anions, and up to as many empty ones that are spread over fewer than ten atoms. The optical permittivity is from r²SCAN in VASP.", "check_against_measurements": {"summary": "This method failed its check, against internal photoemission from one group on 12 channels and photoemission from seven groups on silicon. Between channels, a change in the insulator's conduction edge over the channel's valence edge was 0.68 eV off (root mean square), where 0.5 was allowed and predicting no change gives 0.70. A change of insulator was 0.69 eV off for electrons, against 0.64, and 0.87 for holes, against 0.92. Without silica, both were about twice as far off as predicting no change. Against internal photoemission, the conduction edges of insulators other than silica lay 0.5 eV too low on silicon, on average, and 0.5 eV too high on germanium. Barriers for holes were 0.7 eV too high on average, and Al₂O₃'s and HfO₂'s on silicon 0.9 to 2.3 eV too high. Nine of the alloy channels weren't compared, SiGe among them. The channel's gap, which the barrier for electrons subtracts, is unchecked, as are the density, the permittivity and the bonds.", "properties": {}}, "caveats": ["By our own rule, a cell is partly crystallised if its cations' strongest Bragg peak is over half a perfect crystal's. Glassy ones have 0.15 to 0.4 of it, and some lie between.", "The hybrid's gaps of these glasses can miss those of real films by about 2 eV either way. Silica's is 9.9 eV against a measured 8.9 (Afanas'ev and Stesmans, 2000)."], "quench_ps": 14.7, "partly_crystallised": false, "density_g_cm3": 3.883, "optical_permittivity_zz": 3.72, "gap_ev": {"r2scan": 3.624, "hse06": 4.842, "dielectric_dependent_pbe0": 5.796, "dielectric_dependent_pbe0_with_vibrations": 5.674}, "cations": {"Sr": {"anions_around": 6.938, "median_bond_angstrom": 2.602}, "Ti": {"anions_around": 5.083, "median_bond_angstrom": 1.905}}, "largest_force_left_ev_angstrom": 0.048, "structure_from_learned_potential": {"lattice_angstrom": [[11.553, 0.0, 0.0], [0.0, 11.553, 0.0], [0.0, 0.0, 11.553]], "sites_fractional": [["O", 0.0158, 0.1021, 0.6852], ["O", 0.4205, 0.3884, 0.5559], ["Ti", 0.4762, 0.2402, 0.5864], ["O", 0.063, 0.3097, 0.9593], ["Sr", 0.1756, 0.8325, 0.2955], ["Ti", 0.6565, 0.5835, 0.7702], ["O", 0.198, 0.5102, 0.8988], ["O", 0.7364, 0.0662, 0.3526], ["Ti", 0.3745, 0.6943, 0.0896], ["O", 0.7134, 0.5406, 0.6288], ["O", 0.2266, 0.3581, 0.1109], ["Ti", 0.223, 0.755, 0.6207], ["Ti", 0.651, 0.0442, 0.4814], ["O", 0.8684, 0.098, 0.1182], ["O", 0.3403, 0.0053, 0.2897], ["Ti", 0.1721, 0.1438, 0.6097], ["Sr", 0.9713, 0.5102, 0.8639], ["O", 0.3305, 0.7779, 0.7356], ["Ti", 0.4471, 0.788, 0.8492], ["O", 0.7565, 0.6073, 0.0602], ["Ti", 0.6758, 0.5839, 0.315], ["Ti", 0.7073, 0.4487, 0.0439], ["Sr", 0.8498, 0.8484, 0.3196], ["Sr", 0.3687, 0.9848, 0.5042], ["O", 0.9247, 0.92, 0.9938], ["Ti", 0.6751, 0.7406, 0.0681], ["O", 0.3129, 0.0977, 0.039], ["O", 0.5687, 0.36, 0.0756], ["Ti", 0.8817, 0.7916, 0.8656], ["O", 0.13, 0.8799, 0.0756], ["O", 0.0441, 0.6631, 0.4201], ["Ti", 0.0623, 0.7219, 0.0693], ["O", 0.7226, 0.0655, 0.6143], ["Sr", 0.6692, 0.9261, 0.753], ["O", 0.2388, 0.5978, 0.5896], ["O", 0.0152, 0.7211, 0.9153], ["Ti", 0.3832, 0.1082, 0.1824], ["Sr", 0.6218, 0.2499, 0.2766], ["O", 0.3622, 0.3043, 0.9514], ["O", 0.011, 0.5188, 0.624], ["O", 0.0458, 0.4043, 0.4388], ["Sr", 0.1934, 0.3105, 0.322], ["Sr", 0.8867, 0.6756, 0.5799], ["O", 0.6927, 0.057, 0.9234], ["Sr", 0.9413, 0.5127, 0.2578], ["O", 0.739, 0.8256, 0.9385], ["O", 0.3286, 0.7802, 0.9648], ["Sr", 0.9372, 0.139, 0.3902], ["O", 0.6213, 0.7022, 0.2271], ["O", 0.1838, 0.9735, 0.6392], ["O", 0.1837, 0.158, 0.8507], ["O", 0.8196, 0.6631, 0.7942], ["Ti", 0.0217, 0.9955, 0.1106], ["Ti", 0.9946, 0.3612, 0.5943], ["O", 0.5801, 0.7282, 0.7781], ["O", 0.8898, 0.8893, 0.7436], ["O", 0.5321, 0.221, 0.7276], ["O", 0.4, 0.2681, 0.2218], ["O", 0.1359, 0.2979, 0.6566], ["Ti", 0.9484, 0.243, 0.0717], ["O", 0.5669, 0.5471, 0.4275], ["O", 0.6853, 0.4752, 0.8871], ["O", 0.528, 0.7236, 0.0109], ["Ti", 0.2076, 0.2244, 0.9907], ["Sr", 0.3785, 0.6281, 0.4072], ["O", 0.3335, 0.1639, 0.6111], ["O", 0.8302, 0.3564, 0.0366], ["O", 0.467, 0.9381, 0.8417], ["O", 0.802, 0.6406, 0.3789], ["O", 0.7165, 0.4548, 0.2327], ["Ti", 0.1204, 0.5455, 0.4779], ["O", 0.9714, 0.7359, 0.1876], ["Sr", 0.5414, 0.8991, 0.2649], ["Sr", 0.5015, 0.1382, 0.9196], ["O", 0.1431, 0.1473, 0.461], ["Sr", 0.749, 0.2498, 0.7066], ["O", 0.2781, 0.8004, 0.4803], ["Sr", 0.307, 0.4361, 0.7325], ["O", 0.0721, 0.7812, 0.6597], ["O", 0.9174, 0.1497, 0.9042], ["O", 0.5205, 0.1403, 0.4605], ["Ti", 0.4077, 0.3697, 0.0867], ["O", 0.53, 0.0824, 0.1528], ["O", 0.0136, 0.9724, 0.2613], ["Ti", 0.7807, 0.9892, 0.027], ["O", 0.5805, 0.9047, 0.4765], ["O", 0.3837, 0.7582, 0.2275], ["O", 0.3786, 0.5269, 0.0839], ["O", 0.9806, 0.2932, 0.2126], ["Ti", 0.0185, 0.2125, 0.8158], ["O", 0.0383, 0.5433, 0.0697], ["O", 0.2247, 0.5126, 0.361], ["Sr", 0.2242, 0.9446, 0.8804], ["O", 0.209, 0.6617, 0.1163], ["O", 0.9476, 0.9266, 0.5038], ["Ti", 0.5742, 0.4655, 0.5679], ["O", 0.8788, 0.2795, 0.5373], ["O", 0.5186, 0.5134, 0.7167], ["O", 0.097, 0.1343, 0.085], ["Ti", 0.0132, 0.9386, 0.6389], ["O", 0.6301, 0.3257, 0.542], ["O", 0.9341, 0.3354, 0.7559], ["Ti", 0.191, 0.5057, 0.0481], ["O", 0.7168, 0.8884, 0.1428]]}, "structure_after_r2scan": {"lattice_angstrom": [[11.862, -0.24, -0.025], [-0.24, 11.433, 0.088], [-0.025, 0.088, 11.278]], "sites_fractional": [["O", 0.0119, 0.0982, 0.6805], ["O", 0.4252, 0.401, 0.5483], ["Ti", 0.472, 0.2476, 0.5775], ["O", 0.0632, 0.3066, 0.954], ["Sr", 0.1746, 0.8285, 0.3055], ["Ti", 0.6586, 0.5816, 0.7762], ["O", 0.2019, 0.517, 0.8924], ["O", 0.7217, 0.0627, 0.348], ["Ti", 0.3733, 0.6971, 0.1009], ["O", 0.7095, 0.5585, 0.6267], ["O", 0.2301, 0.3578, 0.1035], ["Ti", 0.221, 0.7453, 0.6324], ["Ti", 0.6423, 0.0477, 0.4829], ["O", 0.8745, 0.0984, 0.126], ["O", 0.3384, 0.0016, 0.2975], ["Ti", 0.1669, 0.149, 0.6043], ["Sr", 0.9795, 0.5073, 0.856], ["O", 0.3279, 0.7838, 0.7445], ["Ti", 0.449, 0.7932, 0.8574], ["O", 0.7334, 0.607, 0.0447], ["Ti", 0.6843, 0.5852, 0.3131], ["Ti", 0.708, 0.4428, 0.0384], ["Sr", 0.8444, 0.8398, 0.3073], ["Sr", 0.3692, 0.9827, 0.5192], ["O", 0.9289, 0.9179, 0.9952], ["Ti", 0.675, 0.7521, 0.0629], ["O", 0.3083, 0.0964, 0.038], ["O", 0.5655, 0.3604, 0.0699], ["Ti", 0.8854, 0.7909, 0.8684], ["O", 0.1292, 0.8771, 0.0811], ["O", 0.0543, 0.6642, 0.4192], ["Ti", 0.0637, 0.7147, 0.0715], ["O", 0.7232, 0.0708, 0.6119], ["Sr", 0.6732, 0.9177, 0.7443], ["O", 0.2348, 0.5886, 0.6034], ["O", 0.0185, 0.7225, 0.9152], ["Ti", 0.3779, 0.1064, 0.185], ["Sr", 0.6147, 0.2537, 0.2749], ["O", 0.3617, 0.3052, 0.942], ["O", 0.0052, 0.5158, 0.6242], ["O", 0.045, 0.4049, 0.4338], ["Sr", 0.19, 0.3115, 0.3179], ["Sr", 0.8938, 0.6776, 0.5805], ["O", 0.6974, 0.0678, 0.911], ["Sr", 0.9383, 0.5029, 0.259], ["O", 0.7444, 0.8331, 0.9309], ["O", 0.3361, 0.7963, 0.9772], ["Sr", 0.9256, 0.1322, 0.386], ["O", 0.6548, 0.7213, 0.2339], ["O", 0.1812, 0.9822, 0.6377], ["O", 0.1761, 0.153, 0.8476], ["O", 0.8212, 0.6591, 0.8006], ["Ti", 0.025, 0.9912, 0.1128], ["Ti", 0.9885, 0.3579, 0.5906], ["O", 0.5752, 0.7203, 0.7942], ["O", 0.8931, 0.8849, 0.7393], ["O", 0.5223, 0.2187, 0.7213], ["O", 0.3957, 0.2695, 0.2195], ["O", 0.1285, 0.3, 0.6578], ["Ti", 0.9499, 0.2435, 0.0729], ["O", 0.5709, 0.5568, 0.4214], ["O", 0.6951, 0.4531, 0.8753], ["O", 0.5262, 0.743, 0.0283], ["Ti", 0.2055, 0.2204, 0.9891], ["Sr", 0.3832, 0.6252, 0.4311], ["O", 0.3247, 0.1795, 0.5943], ["O", 0.8329, 0.3546, 0.0435], ["O", 0.4805, 0.9413, 0.8341], ["O", 0.8105, 0.6304, 0.3836], ["O", 0.7169, 0.4537, 0.2304], ["Ti", 0.1229, 0.5434, 0.478], ["O", 0.9637, 0.7229, 0.1822], ["Sr", 0.5467, 0.9033, 0.263], ["Sr", 0.5063, 0.1379, 0.9228], ["O", 0.1253, 0.1528, 0.4557], ["Sr", 0.7402, 0.2534, 0.7108], ["O", 0.277, 0.7964, 0.4919], ["Sr", 0.3121, 0.4228, 0.7365], ["O", 0.0761, 0.7814, 0.668], ["O", 0.9185, 0.1368, 0.9102], ["O", 0.5175, 0.1438, 0.457], ["Ti", 0.4067, 0.3712, 0.0803], ["O", 0.5207, 0.0857, 0.151], ["O", 0.0127, 0.9634, 0.2654], ["Ti", 0.7918, 0.0019, 0.0126], ["O", 0.5683, 0.907, 0.49], ["O", 0.3929, 0.75, 0.2448], ["O", 0.3808, 0.5307, 0.0782], ["O", 0.9879, 0.2925, 0.2156], ["Ti", 0.0151, 0.206, 0.8141], ["O", 0.0455, 0.5376, 0.0686], ["O", 0.2296, 0.5148, 0.3667], ["Sr", 0.2181, 0.9372, 0.881], ["O", 0.2125, 0.6631, 0.1202], ["O", 0.9465, 0.9135, 0.5005], ["Ti", 0.5781, 0.4722, 0.5664], ["O", 0.8706, 0.2822, 0.5291], ["O", 0.5254, 0.5056, 0.7218], ["O", 0.1004, 0.1351, 0.0911], ["Ti", 0.0162, 0.9358, 0.6354], ["O", 0.6284, 0.3326, 0.5389], ["O", 0.9299, 0.3255, 0.7549], ["Ti", 0.1955, 0.5079, 0.0449], ["O", 0.7184, 0.9071, 0.1308]]}, "run_times": ["r²SCAN and HSE06 on the channel's crystal in our DFT code (8 atoms): 26 s on 16 vCPUs (Intel Xeon).", "melt, quench and vibrations of the glass with PET-MAD, 6 runs (104 atoms): 2,027 to 2,237 s each on 4 vCPUs (AMD EPYC).", "r²SCAN relaxation of the glass in our DFT code, 6 runs (104 atoms): 113 to 345 s each on 16 vCPUs (AMD EPYC).", "levels of the glass in our DFT code, once with HSE06 and twice with dielectric-dependent PBE0, 6 runs (104 atoms): 245 to 674 s each on 16 vCPUs (AMD EPYC, Intel Xeon).", "melt and quench of the insulator on the channel with PET-MAD, 10 runs (221 atoms): 773 to 1,249 s each on 16 vCPUs (AMD EPYC, Intel Xeon).", "r²SCAN relaxation of the stack in our DFT code, 10 runs (221 atoms): 210 to 404 s each on 16 vCPUs (AMD EPYC, Intel Xeon)."]}